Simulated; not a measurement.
{"formula": "La2PtO4", "space_group": "I4/mmm", "property": "plasma frequency and Fermi velocity", "method": {"name": "r²SCAN", "program": "The DFT code and BoltzTraP2 26.3.1", "known_error": "In our tests on 28 metals, its plasma frequencies missed the measured ones by 13% in the median and were mostly too high, most of all in the magnets Fe and FeSn, at 1.7 and 2.6 times the measured."}, "notes": ["BoltzTraP2 interpolated the bands from 1183 irreducible k-points. The sums over the Fermi surface are at 300 K, without spin–orbit coupling. The plasma frequency is Drude's, unscreened. All electrons are taken to have one mean free path λ, which isn't calculated. Correlations that make electrons heavier are left out."], "caution": "Some of these results are doubtful; see the notes after them.", "values": {"plasma_frequency_eV": 1.8, "rms_fermi_velocity_1e5_m_per_s": 3.17, "resistivity_times_mean_free_path_1e-16_ohm_m2": 66.8, "lowest_plasma_frequency_eV": 0.03, "highest_plasma_frequency_eV": 2.21, "resistivity_times_mean_free_path_along_best_axis_1e-16_ohm_m2": 44.5, "resistivity_times_mean_free_path_along_worst_axis_1e-16_ohm_m2": null}, "structure": {"cell": {"a": 4.062, "c": 12.706}, "sites": [["La", "4e", 0, 0, 0.348], ["Pt", "2a", 0, 0, 0], ["O", "4c", 0, 0.5, 0], ["O", "4d", 0, 0.5, 0.25]], "relaxed_in": "r²SCAN", "starting_structure": "a calculated one from the Open Quantum Materials Database"}, "ground_state": {"method": "r²SCAN", "program": "dft", "energy_above_hull_meV_per_atom": 78, "magnetic_order": "none"}, "notes_on_the_results": {"notes": ["The plasma frequency is 2.21 eV in the ab plane and 0.03 along c, with a root mean square of 1.80. On their own k-mesh, these sums have 0.19 states per eV and atom at the Fermi level.", "The resistivity times λ is 44.5 × 10⁻¹⁶ Ω m² in the ab plane and 65000 along c, with a harmonic mean of 66.8. A product of over 999 isn't given as a value, since it is only rough, and the k-mesh's noise can make it far too low.", "A plasma frequency under 0.2 eV may be mostly the k-mesh's noise.", "The remaining notes are on the crystal's structure and ground state.", "Another structure of this formula, one from Alexandria in space group Cmce, lies 43 meV per atom below the crystal.", "Spin–orbit coupling takes the ground state's density of states at the Fermi level from 0.21 to 0.09 per eV per atom."]}, "run_times": {"this_property": ["r²SCAN single point with band energies, 2 runs (7 atoms, 400 k-points): 19 s (bands at 87 k-points) and 25 s (bands at 180 k-points) on 4 vCPUs (Intel Xeon).", "r²SCAN single point with band energies, 5 runs (7 atoms, 400 k-points): from 6 s (bands at 320 k-points) to 9 s (bands at 1,183 k-points) on 16 vCPUs (AMD EPYC), summing to 38 s.", "BoltzTraP2, band interpolation and Boltzmann transport, 4 runs (7 atoms, 4 bands): from 3 s (87 irreducible k-points) to 10 s (1,183 irreducible k-points) on 4 vCPUs (AMD EPYC), summing to 24 s.", "Together these used 15 vCPU-minutes."]}}